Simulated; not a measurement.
{"property": "adsorption energy", "adsorbate": "CF4", "adsorbate_name": "carbon tetrafluoride", "adsorbate_formula": "CF4", "surface": "bare Ir(111)", "series": ["Adsorption of the fluoromethanes on bare Ir(111), changing the number of F", "Adsorption of the fluorocarbons on bare Ir(111), changing the carbon frame", "Adsorption of CFx on bare Ir(111), changing the number of F", "Adsorption of compounds of C on bare Ir(111), changing the ligands", "Adsorption of the compounds MF4 on bare Ir(111), changing the central atom M", "Adsorption of CF4 on the close-packed faces of bare metals, changing the metal"], "definition": "The energy of the slab with one adsorbate, less those of the relaxed clean slab and the free adsorbate, so that a negative one means binding. It has no zero-point, thermal or spin–orbit term.", "method": "Plane-wave PAW DFT, with a dipole correction and Gaussian smearing of 0.2 eV, extrapolated to none. r²SCAN+rVV10 relaxed the slabs at a cutoff of 570 eV with a shifted 2×2 mesh, and their energies are single points with a shifted 3×3 mesh. rev-vdW-DF2 and vdW-DF2 each relaxed the lowest structure and its references again, with no search of its own (so a looser form may be lower in it) and with the slab scaled to its own lattice, at 510 eV (570 for vdW-DF2). The free adsorbate is in a box, at Γ with 0.01 eV of smearing. The DFT code's cutoffs are the middle of a smooth edge, and its single points have its search for lower electronic states. The slab's runs have no spin.", "slab": "The slab was cut from the bulk crystal, with 4 atomic layers. The lowest 2 are held at the bulk's places. Its cell has 64 Ir, and one adsorbate on one side, which is 0.98 per nm².", "search": "The learned potential PET-MAD with D3 and another learned potential proposed poses from 208 starts and 48 further moves. DFT took a few steps in 8 trials, and went on to relax 4. The search was for the whole molecule, and didn't look for its reactions, whose products may lie much lower. Starts were put in contact, so a barrier may lie between the gas and a structure here.", "known_errors": "Against 16 measured energies of NH₃ and small organic molecules on Cu, Ag, Au and Pt, r²SCAN+rVV10 failed our check. It missed them by 0.22 eV on average (31% of their mean), always binding too strongly, and changes between like cases by 0.22 eV (42%). The other methods' errors in the energies were 11% in rev-vdW-DF2, 34% in vdW-DF2 and 55% in RPBE (4 cases). None of those adsorbates had F. Against the RPA on its own structures, on Cu, Ru, Mo and TiN, r²SCAN+rVV10 bound molecules more strongly by 0.42 eV on average (44%, in 38 cases), and atoms and radicals by 0.45 eV (12%, in 17). rev-vdW-DF2 did so by 21% and 13%. In 70 random cases, two searches that were at least as thorough as this one differed by over 0.05 eV in five (by up to 1.2 eV, or about 50%), and in a sixth only one of them found a minimum with the molecule whole. So a lower structure is missed in a few per cent or more. In 25 cases, 1.3 to 2 times the area moved the energy by 0.02 eV on average (1%), and 0.19 at most. On ten metallic faces two more held layers moved CO's and O's energies by 0.06 eV on average (2%), and by 0.13 at most. ", "adsorption_energy_eV": {"r²SCAN+rVV10": -0.26, "rev-vdW-DF2": -0.16, "vdW-DF2": -0.18}, "agreement": "The 3 functionals agree on the sign. They span 0.10 eV, or 38% of r²SCAN+rVV10's value.", "in_r²SCAN+rVV10": {"geometry": {"about": "A bond here is a distance within 0.4 Å of the sum of two covalent radii, or 0.3 Å with H.", "binding": "No atom of it is within bonding distance of the surface, and it has no ordinary hydrogen bond.", "pair_that_comes_nearest_to_a_bond_ang": {"adsorbate F to surface Ir": 3.3}, "height_of_its_lowest_F_over_the_outermost_Ir_ang": 3.28, "its_most_changed_bonds_free_and_adsorbed_ang": {"C–F": [[1.324, 1.326], [1.324, 1.322], [1.324, 1.326], [1.324, 1.325]]}, "largest_move_in_the_slab_but_for_H_ang": {"Ir": 0.0}, "shortest_distance_to_its_periodic_images_ang": 8.68}, "parts_of_the_energy_eV": {"straining_the_slab": 0.0, "straining_the_adsorbate": 0.0, "joining_the_two_in_those_shapes": -0.26}, "rVV10's_term_within_the_whole_eV": -0.21, "bader_charges_e": {"net_on_the_adsorbate's_atoms": -0.04}, "dipole_of_the_free_adsorbate_debye": 0.0, "work_function_clean_and_covered_eV": [5.63, 5.5], "d_band_centre_of_the_clean_site_from_the_fermi_level_eV": {"Ir": -2.32}, "vibrations": {"about": "Harmonic and unscaled. The slab is fixed. Modes against the surface are rough, and those under 100 cm⁻¹ aren't listed.", "free_per_cm": [1242, 1238, 1238, 901, 623, 623, 623, 429, 429], "adsorbed_per_cm": [1242, 1215, 1215, 898, 621, 621, 619, 429, 429], "change_of_zero_point_energy_on_adsorption_eV": 0.01}, "structure": {"about": "In Å, from the slab's nearest atom, with z along the outward normal.", "cell_ang": [[10.844, 0.0, 0.0], [-5.422, 9.391, 0.0], [0.0, 0.0, 24.0]], "adsorbate": ["C -1.33 -0.79 3.73", "F -1.30 -2.04 3.29", "F -2.42 -0.19 3.29", "F -1.32 -0.79 5.05", "F -0.26 -0.14 3.28"], "nearest_atoms_of_the_slab": ["Ir 0.00 0.00 0.00", "Ir -1.36 -2.35 0.00", "Ir -2.71 0.00 0.00", "Ir 1.35 -2.35 0.00", "Ir -1.36 2.35 0.00", "Ir -4.07 -2.35 0.00", "Ir 0.00 -4.70 0.00", "Ir 1.35 2.35 0.00", "Ir 2.71 0.00 0.00", "Ir -2.71 -4.70 0.00"]}}, "as_the_other_functionals_relaxed_it": {"rev-vdW-DF2": {"lattice_longer_by_percent": 0.6, "distance_from_its_F_to_Ir_ang": 3.53}, "vdW-DF2": {"lattice_longer_by_percent": 4.0, "distance_from_its_F_to_Ir_ang": 3.56}}, "orbital_levels_from_the_vacuum_eV": {"about": "An empty level within 1.2 eV of the vacuum is left out.", "r²SCAN+rVV10": {"free_adsorbate": {"highest_filled": -10.92}}}, "runs_below": "They are those on the slab with its adsorbate, and any that ran out of memory. The references' had like inputs, and are left out with their warnings. The first steps were stopped after six on purpose, which the DFT code can call a failure.", "run_times": ["relaxations with a learned potential, and not DFT (69 atoms): 20 s on one shared H100.", "search for poses with the learned potential PET-MAD-S 1.6.0 and D3 (69 atoms): 1,210 s on 16 vCPUs (AMD EPYC).", "r²SCAN+rVV10 first steps from several poses in the DFT code, 2 runs (69 atoms): 1,307 to 2,463 s each on 8 vCPUs (Intel Xeon).", "r²SCAN+rVV10 relaxation, 3 runs (69 atoms): 361 to 999 s each on 8 vCPUs (AMD EPYC, Intel Xeon).", "r²SCAN+rVV10 forces at displaced structures, for vibrations, in the DFT code (69 atoms): 2,215 s on 8 vCPUs (Intel Xeon).", "r²SCAN+rVV10 single point (69 atoms): 648 s on 8 vCPUs (Intel Xeon).", "rev-vdW-DF2 relaxation (69 atoms): 256 s on 8 vCPUs (Intel Xeon).", "rev-vdW-DF2 single point (69 atoms): 97 s on 8 vCPUs (AMD EPYC).", "vdW-DF2 relaxation (69 atoms): 257 s on 8 vCPUs (AMD EPYC).", "vdW-DF2 single point (69 atoms): 81 s on 8 vCPUs (AMD EPYC)."]}